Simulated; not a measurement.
{"formula": "K3Ac2NpS6", "space_group": "C2/m", "property": "Mössbauer parameters", "of": {"nucleus": "237Np"}, "method": {"name": "r²SCAN+rVV10", "program": "dft", "known_error": "In our tests its isomer shifts missed 6 measured ones by 6 mm/s on average, of a range of 92."}, "notes": ["The parameters are for atoms at rest. They are calculated with harder PAW data than usual. Velocities are for the γ ray of 59.54 keV. The coupling is eQVzz, for the ground level's tabulated quadrupole moment Q of +3886 mb (Stone, IAEA, INDC(NDS)-0833, 2021).", "The isomer shift is against NpAl₂, from the density at the nucleus by a straight line that is fitted to the measured shifts of 6 sites. So few sites, of which only one is in a metal, make the known error itself unsure. The one of Np(VI) was missed by 16 mm/s when it was left out of the fit. We haven't compared this nucleus's calculated couplings with measured ones.", "Spin–orbit coupling is left out, which can move the gradients at and beside Np. In our tests it moved some heavy elements' by next to nothing, and Bi's in Bi₂Se₃ by over half.", "The gradients are those of the magnetic state, whose order, uneven filling of the orbitals or slight distortion can give a site a gradient or an asymmetry that the structure's symmetry forbids.", "The remaining notes are on the crystal's structure and ground state.", "A partly filled 5f shell has several states in r²SCAN, and a calculation can end in one that is up to 0.1 eV per atom above the lowest, with another gap and another ranking of the magnetic orders.", "The ground state's moments on neptunium are the spins alone, without the orbital moments that spin–orbit coupling brings. The real moments on neptunium, and their order, may be quite different, or they may vanish.", "r²SCAN puts the filled 5f levels of neptunium too high and the empty ones too low, so the real gap may be much wider than r²SCAN's.", "With spin–orbit coupling a gap in r²SCAN+rVV10 is usually too narrow, so it needn't be nearer the real one than the gap without.", "r²SCAN+rVV10 can choose the wrong magnetic order, or give one to a crystal that really has none."], "values": {"sites": {"Np": {"isomer_shift_mm_per_s": 24, "quadrupole_coupling_mm_per_s": null}}}, "structure": {"cell": {"a": 7.495, "b": 12.983, "c": 7.69, "beta": 108.99}, "sites": [["K", "2a", 0, 0, 0], ["K", "4g", 0, 0.333, 0], ["Ac", "4h", 0, 0.1666, 0.5], ["Np", "2d", 0, 0.5, 0.5], ["S", "4i", 0.2512, 0, 0.7138], ["S", "8j", 0.2318, 0.3398, 0.7149]], "relaxed_in": "r²SCAN+rVV10", "starting_structure": "a calculated one from the Alexandria database"}, "ground_state": {"method": "r²SCAN+rVV10", "program": "dft", "energy_above_hull_meV_per_atom": 6, "magnetic_order": "antiferromagnetic"}, "notes_on_the_results": {"notes": ["At Np the calculation gives a quadrupole coupling eQVzz of +24.21 mm/s, from Vzz = +12.4 at 56° to its shortest bond (to S) and η = 0.07, with Vzz in 10²¹ V/m².", "No quadrupole coupling is given as a value, since the f shell may be partly filled, and this calculation can't be relied on for which of its orbitals are filled.", "No hyperfine field is given, since at Np it usually comes mostly from the 5f electrons' orbital moment, which needs spin–orbit coupling.", "The remaining notes are on the crystal's structure and ground state.", "The spins lie 7.5 Å or more apart and hardly couple, so they would be paramagnetic at all but the lowest temperatures."]}, "run_times": {"this_property": ["r²SCAN+rVV10 single point with electric field gradients, with its SCF unconverged (24 atoms, 72 k-points, spin-polarised, 800 eV cutoff): 24 min on 32 vCPUs (Intel Xeon).", "r²SCAN+rVV10 single point with electric field gradients (24 atoms, 72 k-points, spin-polarised, 800 eV cutoff): 88 min on 32 vCPUs (Intel Xeon).", "Together these used 60 vCPU-hours."]}}